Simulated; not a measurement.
{"material": "amorphous Al₆₃Zr₃₇ oxide", "family": "amorphous high-κ oxides", "design": {"base": "Al", "second": "Zr", "second_percent": 37, "third": null, "third_percent": 0, "fourth": null, "fourth_percent": 0, "nitrogen": 0}, "nominal_atomic_percent": {"Al": 23.46, "O": 62.76, "Zr": 13.78}, "method": "The learned potential PET-MAD-S 1.6 cooled 6 melts of about 102 atoms (starting temperature 3500 to 3900 K) at 77 to 85 K/ps, with its pressure corrected to DFT's, to 45% of their starting temperature, and then to 300 K in a few ps. r²SCAN+rVV10 then relaxed each glass's atoms and volume at 0 K. Springs kept the hot anions from pairing. So fast a quench leaves more disorder than a real glass has, and the composition may really crystallise or unmix. VASP then calculated the cells in r²SCAN+rVV10 at one k-point, without spin. A cell counts as relaxed if no force is over 0.15 eV/Å. A learned potential proposes how the ions follow a strain or a field, and directions in which it slides are pinned. That can leave one cell's modulus a fifth too high. The moduli are Voigt's averages, an upper bound. Neighbours are counted within 1.32 times the cation's usual distance to its three nearest anions, and their means are over the cations. The mean bond length averages each kind of bond's median. The formation energy is from the elements' crystals and molecules, whose runs had their own cutoff and k-meshes, with no correction. The electrons' responses are plain r²SCAN's. The spectrum is of independent electrons on a finer mesh, with the empty bands raised by HSE06's shift. Tauc's line is fitted where α is 30,000 to 200,000 per cm, and no gap is given where it ends well below the cells' lowest transitions. The index is at 633 nm, from ε∞ in a finite field, with that spectrum's dispersion.", "check_against_measurements": {"summary": "Against measurements on dense films and bulk glasses of oxides and oxynitrides, this method's mean error, and its root-mean-square error in a change, were: density 1% low and 5% (45 cases); Young's modulus 18% low and 21% (29 cases); index 1% high and 3% (34 cases); dielectric constant κ 3% low and 37% (76 cases); Tauc gap 13% low and 23% (31 cases, and 1 with no value). Over amorphous materials of all sorts, they were 1% high and 2% for 50 bond lengths, and 1% high and 13% for 53 coordination numbers. No formation energy or thermal conductivity was compared.", "properties": {"density": {"bar": "met", "least_change_taken_as_resolved": "12%"}, "Young's modulus": {"bar": "missed, with an error in a change of 21% (23% among films), against a bar of 11% and 64% for predicting no change", "least_change_taken_as_resolved": "26%"}, "refractive index": {"bar": "missed, with an error in a change of 4.1% among films, against a bar of 3.5% and 19% for predicting no change", "least_change_taken_as_resolved": "7%"}, "dielectric constant κ": {"bar": "missed, with an error in a change of 37% (45% among films), against a bar of 15% and 90% for predicting no change", "least_change_taken_as_resolved": "57%"}, "Tauc gap": {"bar": "missed, with an error in a change of 23%, against a bar of 9% and 39% for predicting no change", "least_change_taken_as_resolved": "26%"}, "mean bond length": {"bar": "missed, with an error in a change of 2.7% among films, against a bar of 2% and 22% for predicting no change", "least_change_taken_as_resolved": "4%"}, "mean coordination number": {"bar": "missed, with an error in a change of 13% (15% among films), against a bar of 10% and 69% for predicting no change", "least_change_taken_as_resolved": "17%"}}}, "known_limit": "In the comparison with measurements, five of nine films with much La or Zr had a calculated κ of 1.6 to 1.8 times the measured one, though two of LaLuO₃ had a third too little. So a rise in κ that comes from adding either may not be real.", "density_g_per_cm3": {"mean": 4.22, "standard_error": 0.029, "cells": 6}, "youngs_modulus_gpa": {"mean": 151.294, "standard_error": 3.499, "cells": 5}, "refractive_index": {"mean": 1.904, "standard_error": 0.006, "cells": 4}, "static_dielectric_constant": {"mean": 14.033, "standard_error": 0.625, "cells": 4}, "tauc_gap_ev": {"mean": 5.493, "standard_error": 0.039, "cells": 4}, "mean_coordination": {"mean": 5.329, "standard_error": 0.032, "cells": 6}, "mean_bond_length_angstrom": {"mean": 1.955, "standard_error": 0.002, "cells": 6}, "formation_energy_ev_per_atom": {"mean": -3.392, "standard_error": 0.005, "cells": 6}, "reuss_lower_bound_on_youngs_modulus_gpa": 142.658, "neighbours": {"Al": {"O": {"number": 4.708, "median_distance_angstrom": 1.814}}, "O": {"Al": {"number": 1.766, "median_distance_angstrom": 1.814}, "Zr": {"number": 1.398, "median_distance_angstrom": 2.133}}, "Zr": {"O": {"number": 6.393, "median_distance_angstrom": 2.133}}}, "spectrum": {"note": "Near and below the gap it includes the defect states that so fast a quench leaves.", "photon_energy_ev": [4.5, 5.0, 5.5, 6.0, 6.5, 7.0, 7.5, 8.0, 8.5], "epsilon_2": [0.0, 0.0, 0.02, 0.301, 1.035, 1.987, 2.864, 3.319, 3.598]}, "notes_on_the_results": {"remarks": ["Cell 1 gave no elastic constants. They came out unstable, which this method's noise can cause.", "HSE06's highest filled and lowest empty levels at Γ, which may be a defect's, lie 5.41, 5.48, 5.49, 5.56 eV apart in the cells. It puts the six levels on each side of the gap 1.19 eV further apart, on average, than r²SCAN does.", "Tauc's line is fitted to the cells' mean r²SCAN spectrum of independent electrons, raised by that much, where α is 30,000 to 200,000 cm⁻¹. α first reaches 10,000 cm⁻¹ at 5.70 eV and 100,000 cm⁻¹ at 6.35 eV.", "The cells' own indices are 1.909, 1.915, 1.889, 1.903, and those cells' mean density is 4.222 g/cm³."]}, "run_times": ["melt and quench on the learned potential PET-MAD-S 1.6 (with VASP's single points, to correct its pressure), 6 runs (102 atoms): 6,225 to 6,914 s each on 4 vCPUs (AMD EPYC).", "r²SCAN+rVV10 relaxation in VASP, 6 runs (102 atoms): 199 to 813 s each on 16 vCPUs (AMD EPYC, Intel Xeon).", "r²SCAN response to a field in VASP, 4 runs (102 atoms): 607 to 1,801 s each on 16 vCPUs (AMD EPYC, Intel Xeon).", "r²SCAN+rVV10 force constants in VASP, 4 runs (102 atoms): 371 to 607 s each on 16 vCPUs (AMD EPYC, Intel Xeon).", "r²SCAN+rVV10 elastic constants in VASP, with no result: 715 s on 16 vCPUs (Intel Xeon).", "HSE06 levels in VASP, 4 runs (102 atoms): 161 to 256 s each on 16 vCPUs (AMD EPYC, Intel Xeon).", "r²SCAN optical spectrum in VASP, 4 runs (102 atoms): 464 to 731 s each on 16 vCPUs (AMD EPYC).", "r²SCAN+rVV10 elastic constants in VASP, 5 runs (102 atoms): 540 to 772 s each on 16 vCPUs (AMD EPYC, Intel Xeon)."]}